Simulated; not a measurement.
{"formula": "Ba2MgAg", "space_group": "Cmcm", "property": "relaxed structure and formation energy", "method": {"name": "r²SCAN", "program": "dft", "known_error": "On alloys and other crystals with few anions or none in our tests, it missed measured formation enthalpies by 0.05 eV per atom and volumes by 1.5% on average. Its competing phases and elements may have used any of our builds. Put on one zero, their energies agreed within 0.13 meV per atom in nine of ten, but about one magnetic run in fifty ended in another state."}, "notes": ["A learned potential took the relaxation's first steps, and DFT finished it. No distortion of lower symmetry was looked for, except any that an order of spins or orbitals brings, so the crystal may be unstable against one.", "The hull is built from a list of measured and predicted phases of these elements, in the same method. Most of those were relaxed by a learned potential and then loosely by DFT, which in a few left the potential's cell as it was.", "In our tests the cohesive energies of 22 transition metals missed by 0.4 eV per atom on average, and a compound carries its elements' errors in proportion.", "The states at the Fermi level are averaged over about 0.1 eV.", "The formation energy is relative to bcc Ba, hcp Mg and fcc Ag."], "structure": {"cell": {"a": 10.569, "b": 8.36, "c": 6.658}, "sites": [["Ba", "8g", 0.179, 0.358, 0.25], ["Mg", "4a", 0, 0, 0], ["Ag", "4c", 0, 0.72, 0.25]], "relaxed_in": "r²SCAN", "before_relaxation": {"source": "a guess, made by putting other elements into another crystal's structure, and relaxing or resizing it with learned potentials", "space_group": "Cmcm", "cell": {"a": 10.324, "b": 8.574, "c": 6.354}, "sites": [["Ba", "8g", 0.1748, 0.3595, 0.25], ["Mg", "4a", 0, 0, 0], ["Ag", "4c", 0, 0.7204, 0.25]]}}, "values": {"formation_energy_eV_per_atom": -0.128, "energy_above_hull_meV_per_atom": 41, "cohesive_energy_eV_per_atom": 2.29, "band_gap_eV": 0.0, "states_at_fermi_level_per_eV_per_atom": 1.02, "unenhanced_sommerfeld_coefficient_mJ_per_K2_per_mol_of_atoms": 2.39, "density_g_per_cm3": 4.59, "volume_Å3_per_atom": 36.77, "magnetic_order": "none", "dimensions_of_bonding": 3, "is_polar": false, "nearest_neighbours_Å": {"Mg–Ag": 2.87, "Ba–Ag": 3.57}, "neighbours": {"Ba": "4 Ag (1 at 3.57, 1 at 3.58 and 2 at 3.88 Å), 7 Ba at 3.78 to 4.44 Å and 4 Mg (2 at 3.91 and 2 at 3.96 Å)", "Mg": "2 Ag at 2.87 Å (180° apart), 2 Mg at 3.33 Å and 8 Ba (4 at 3.91 and 4 at 3.96 Å) [icosahedron]", "Ag": "2 Mg at 2.87 Å (71° apart) and 8 Ba (2 at 3.57, 2 at 3.58 and 4 at 3.88 Å)"}, "lowest_mixture_of_other_formulas": [{"formula": "BaAg", "space_group": "Pnma", "share_of_atoms": 0.5, "formation_energy_eV_per_atom": -0.267, "structure_is_from": "the Materials Project"}, {"formula": "BaMg2", "space_group": "P6_3/mmc", "share_of_atoms": 0.375, "formation_energy_eV_per_atom": -0.097, "structure_is_from": "the Materials Project"}, {"formula": "Ba", "share_of_atoms": 0.125}], "energy_above_that_mixture_meV_per_atom": 41}, "notes_on_the_results": {"notes": ["Another structure of this formula, one from Alexandria in space group Amm2, lies 6 meV per atom above the crystal.", "No lower state came from starting with parallel or opposed spins. The first, coarse run had moments, which died in the relaxation."]}, "run_times": {"relaxation_and_ground_state": ["The learned potential PET-MAD, first guess at the structure, which DFT may not use (8 atoms): 14 s on 4 vCPUs (AMD EPYC).", "r²SCAN single point, 6 runs (8 atoms): from 11 s (128 k-points, light settings) to 44 s (128 k-points, spin-polarised, light settings) on 4 vCPUs (AMD EPYC), summing to 3.2 min.", "r²SCAN single point, 3 runs (spin-polarised, light settings): from 15 s (8 atoms, 128 k-points) to 29 s (16 atoms, 64 k-points) on 16 vCPUs (AMD EPYC), summing to 62 s.", "r²SCAN relaxation, 3 runs (8 atoms): from 17 s (288 k-points, 5 steps) to 78 s (144 k-points, spin-polarised, 11 steps) on 16 vCPUs (AMD EPYC), summing to 2.8 min.", "r²SCAN single point with band energies (8 atoms, 150 k-points, bands at 154 k-points): 11 s on 16 vCPUs (AMD EPYC).", "Together these used 77 vCPU-minutes."]}}